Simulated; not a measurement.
{"formula": "TlFeCl5", "space_group": "P-1", "property": "effective masses", "method": {"name": "r²SCAN+U+rVV10 without spin–orbit coupling or phonons, as the bare bands' conductivity masses, averaged over each edge's carriers at 300 K", "program": "The DFT code and BoltzTraP2 26.3.1"}, "notes": ["A carrier's mass is the harmonic mean over directions.", "The distance to the next band is the least at one k-point, among the states within 0.1 eV of the edge.", "The moments are held in their order, which a real crystal may have lost at 300 K. Another order, even of nearly the same energy, can halve or double a heavy mass.", "These masses can depend strongly on the U, and with the same U two codes differed by a quarter in one of our tests. Real carriers in such a crystal may hop as small polarons, which are left out.", "The remaining notes are on the crystal's structure and ground state.", "In our tests on five chlorides and bromides, the gap in r²SCAN with a U was up to 1.5 eV too narrow.", "r²SCAN+U+rVV10 can choose the wrong magnetic order, or give one to a crystal that really has none."], "caution": "Some of these results are doubtful; see the notes after them.", "structure": {"cell": {"a": 6.854, "b": 7.319, "c": 9.01, "alpha": 97.57, "beta": 104.03, "gamma": 106.06}, "sites": [["Tl", "1a", 0, 0, 0], ["Tl", "1g", 0, 0.5, 0.5], ["Fe", "2i", 0.5026, 0.1812, 0.7704], ["Cl", "2i", 0.0925, 0.2049, 0.2492], ["Cl", "2i", 0.1397, 0.7233, 0.1546], ["Cl", "2i", 0.382, 0.8856, 0.6303], ["Cl", "2i", 0.4063, 0.2111, 0.9908], ["Cl", "2i", 0.4074, 0.3898, 0.6419]], "relaxed_in": "r²SCAN+U+rVV10 (U = 2.5 eV on Fe)", "starting_structure": "a calculated one from the Alexandria database"}, "values": {"electron_mass_mₑ": 3.2, "electron_masses_by_direction_mₑ": {"at 16° from [011]": 1.8, "at 26° from the normal to the bc plane": 3.3, "at 24° from [110]": 13}, "electron_density_of_states_mass_mₑ": 3.0, "effective_density_of_conduction_states_at_300_K_per_cm3": 1.3e+20, "distance_to_the_next_conduction_band_of_its_spin_eV": 0.29, "hole_mass_mₑ": 3.7, "hole_masses_by_direction_mₑ": {"at 15° from [1−10]": 2.1, "at 20° from the normal to the bc plane": 3.4, "at 6° from c": 17}, "hole_density_of_states_mass_mₑ": 3.2, "effective_density_of_valence_states_at_300_K_per_cm3": 1.5e+20, "distance_to_the_next_valence_band_of_its_spin_eV": 0.02}, "ground_state": {"method": "r²SCAN+U+rVV10", "program": "dft", "energy_above_hull_meV_per_atom": 59, "magnetic_order": "antiferromagnetic"}, "notes_on_the_results": {"notes": ["The magnetic cell is twice as large as the crystal's primitive cell. That folds the bands, so the next band can be the same one, brought from another wavevector.", "The remaining notes are on the crystal's structure and ground state.", "The crystal's relaxation moved far from the starting structure."], "on_the_method": {"known_error": "We have no test on magnets or on bands as narrow as its electrons' and holes', whose masses depend strongly on the functional and the U, and whose real carriers often hop as small polarons."}}, "run_times": {"this_property": ["r²SCAN+U+rVV10 single point with band energies, 5 runs (28 atoms, 60 k-points, spin-polarised): from 29 s (bands at 14 k-points) to 2.9 min (bands at 320 k-points) on 16 vCPUs (AMD EPYC), summing to 7.7 min.", "BoltzTraP2, band interpolation and Boltzmann transport (28 atoms, 30 bands, 274 irreducible k-points): 10 s on 4 vCPUs (AMD EPYC).", "Together these used 2.1 vCPU-hours."]}}